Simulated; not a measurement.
{"formula": "Mn2VS4", "space_group": "P-1", "property": "lattice thermal conductivity", "of": {"temperature_K": 300}, "method": {"name": "the phonons' Boltzmann equation with three-phonon, four-phonon and isotope scattering but none by electrons or spins, and wave-like tunnelling between branches, on forces from r²SCAN", "program": "The DFT code, phono3py 4.13 and FourPhonon 1.3, with our own scripts for the force constants", "known_error": "In our test on six metals, against the lattice's part in published calculations that have the electrons' scattering, three came within 15% and three were about 2 to 4 times too high, and four carbides and nitrides that we checked for their high values were 4 to 9 times too high."}, "notes": ["The crystal is taken as perfectly ordered, and any mixing of its elements on one kind of site, as in a solid solution, would usually lower the conductivity, and greatly if their masses differ widely.", "The conductivity is a mean over directions, for the perfect lattice as it is at 0 K, whether or not that survives to this temperature.", "The force constants were fitted to the forces in 100 randomly displaced supercells, without the long-range forces of Born charges, which need a gap.", "The forces are those of the antiferromagnetic state that was calculated, at 0 K. Heat that the spins carry is left out, and so is their scattering of phonons. That scattering would lower the lattice's part, above all where the spins are disordered.", "In r²SCAN the crystal has no gap, or one of under 0.1 eV. Heat that electrons carry, which is most of a good metal's, is left out, and so is their scattering of phonons. In our test, InAs, InSb and black phosphorus, whose calculated gaps are under 0.1 eV, came within 13% of their measured conductivities. Cu, TiC and θ-TaN came within 15% of the lattice's part in published calculations that have that scattering, but W was 4 times as high. Al was about 2 to 3.5 times as high as published even without it. TiN, HfN, TaC and NbC, which were checked for their high values, were 4 to 9 times as high as published lattice parts.", "The strongest bonds set the cubic forces' share, which says little of a loosely held atom.", "The carriers' medians are weighted by the heat that each mode carries, and that of the free path needn't be the product of the other two. These medians follow whichever modes still carry the heat, so more scattering can raise them.", "Branches are counted from the lowest at each wavevector.", "The phonons' mesh has 1,683 wavevectors, and a listed mode's share of the heat is that of all its equivalent wavevectors together. The modes nearest Γ also stand for the longer waves that the mesh misses, so their shares, and those of the lowest frequencies, depend on the mesh.", "Tunnelling between branches is in the conductivity, and is left out of the shares of the heat and of the medians.", "An element's sites are numbered in the order in which the structure lists them.", "The heat capacity and the diffusivity too are the vibrations' alone.", "The supercells' electrons are smeared by 0.2 eV, which weakens any anomaly that comes from the Fermi surface.", "Wavevectors q are in the reciprocal axes of the conventional cell.", "The remaining notes are on the crystal's structure and ground state.", "r²SCAN can give a metal moments that are too large, or that the real one lacks, and can choose the wrong order."], "caution": "The crystal's structure or ground state is in some doubt; see the notes after the results.", "values": {"conductivity_W_per_m_K": 7.2, "conductivity_by_axis_W_per_m_K": {"a": 6.9, "b": 7.1, "c": 7.4}, "principal_conductivities_W_per_m_K": [5.3, 7.0, 9.3], "isotopically_pure_conductivity_W_per_m_K": 7.2, "conductivity_in_100_nm_grains_W_per_m_K": 4.3, "conductivity_by_axis_within_one_100_nm_grain_W_per_m_K": {"a": 4.2, "b": 4.2, "c": 4.4}, "frequency_below_which_heat_is_carried_in_100_nm_grains_cm-1": {"50%": 78, "90%": 169}, "percent_of_heat_by_the_lowest_three_branches_in_100_nm_grains": 71, "lattice_thermal_diffusivity_mm2_per_s": 3.4, "isochoric_heat_capacity_MJ_per_m3_K": 2.14, "heat_carriers": {"median_free_path_nm": 54, "median_speed_km_per_s": 3.0, "median_lifetime_ps": 16, "percent_of_heat_capacity_that_carries_half_the_heat": 0.8}, "frequency_below_which_heat_is_carried_cm-1": {"50%": 60, "90%": 143}, "percent_of_heat_by_frequency_cm-1": {"0 to 20": 5, "20 to 40": 26, "40 to 60": 19, "60 to 80": 18, "80 to 100": 11, "100 to 120": 6, "120 to 140": 4, "140 to 160": 3, "160 to 180": 2, "180 to 200": 1, "over 200": 4}, "percent_of_heat_by_branch": {"1": 21, "2": 31, "3": 29, "4": 3, "5": 3, "6": 3, "7 to 21": 9}, "modes_that_carry_the_most_heat": [{"branch": 3, "at": "q = (1/17, 0, 0)", "equivalent_wavevectors": 2, "frequency_cm-1": 28, "speed_km_per_s": 5.4, "lifetime_ps": 110, "percent_of_heat": 3.2}, {"branch": 3, "at": "q = (0, 0, 1/9)", "equivalent_wavevectors": 2, "frequency_cm-1": 37, "speed_km_per_s": 5.7, "lifetime_ps": 70, "percent_of_heat": 2.4}, {"branch": 3, "at": "q = (0, 1/11, 0)", "equivalent_wavevectors": 2, "frequency_cm-1": 33, "speed_km_per_s": 6.1, "lifetime_ps": 59, "percent_of_heat": 2.1}, {"branch": 3, "at": "q = (1/17, −1/11, 0)", "equivalent_wavevectors": 2, "frequency_cm-1": 48, "speed_km_per_s": 6.2, "lifetime_ps": 43, "percent_of_heat": 1.4}, {"branch": 1, "at": "q = (1/17, 0, 1/9)", "equivalent_wavevectors": 2, "frequency_cm-1": 22, "speed_km_per_s": 3.0, "lifetime_ps": 150, "percent_of_heat": 1.4}, {"branch": 2, "at": "q = (0, 1/11, 1/9)", "equivalent_wavevectors": 2, "frequency_cm-1": 21, "speed_km_per_s": 3.3, "lifetime_ps": 120, "percent_of_heat": 1.3}, {"branch": 2, "at": "q = (1/17, 0, 0)", "equivalent_wavevectors": 2, "frequency_cm-1": 18, "speed_km_per_s": 3.3, "lifetime_ps": 110, "percent_of_heat": 1.2}, {"branch": 3, "at": "q = (0, 1/11, 1/9)", "equivalent_wavevectors": 2, "frequency_cm-1": 40, "speed_km_per_s": 6.0, "lifetime_ps": 31, "percent_of_heat": 1.2}], "heat_capacity_weighted_anharmonic_linewidth_percent_of_frequency": 1.6, "cubic_forces_at_classical_thermal_displacements_percent_of_harmonic": 19, "four_phonon_percent_of_heat_carrying_phonons_scattering": 9, "tunnelling_percent_of_conductivity": 2}, "structure": {"cell": {"a": 3.601, "b": 6.065, "c": 6.435, "alpha": 63.72, "beta": 76.23, "gamma": 85.31}, "sites": [["Mn", "2i", 0.309, 0.2874, 0.4661], ["V", "1a", 0, 0, 0], ["S", "2i", 0.1071, 0.4435, 0.7527], ["S", "2i", 0.3919, 0.0386, 0.2544]], "relaxed_in": "r²SCAN", "starting_structure": "a calculated one from the Open Quantum Materials Database"}, "ground_state": {"method": "r²SCAN", "program": "dft", "energy_above_hull_meV_per_atom": 42, "magnetic_order": "antiferromagnetic"}, "notes_on_the_results": {"notes": ["The direction of the lowest principal value lies 35° from the normal to b and c.", "The conductivity would be 10% higher without four-phonon scattering, and unchanged in the relaxation-time approximation.", "Our own correction for the longest sound waves, which phono3py's mesh samples poorly, gives 12% of the conductivity.", "The grains' walls are taken to scatter every phonon. The conductivity in grains includes 0.17 W/(m K) of tunnelling, which was calculated again with the walls' scattering added to the modes' widths. The values by axis within one grain include tunnelling.", "By the fitted force constants, the lowest optical mode at Γ is 101 cm⁻¹, moving the atoms mostly along a, with 39% of its kinetic energy on Mn, 34% on S (31% on S2) and 27% on V; and the lowest mode of the waves that double the cell, at q = (0, 1/2, 1/2), is 60 cm⁻¹, with 57% of its kinetic energy on Mn, 30% on S (24% on S1) and 12% on V. A mode can be low because its atoms are heavy, so these shares needn't show which atom is held most loosely.", "A separate calculation of its harmonic spectrum, by frozen waves, found no imaginary mode at its own wavevectors.", "The remaining notes are on the crystal's structure and ground state.", "The crystal's relaxation began in space group C2/m with 7 atoms in the primitive cell, and didn't keep that symmetry.", "Against the structure on which the magnetic orders were first compared, the lowest one's relaxation strains the crystal by up to 6.4% and shifts atoms by up to 0.15 Å.", "The ground state's bands, in r²SCAN, touch or overlap only slightly, and that functional can close a real gap."]}, "run_times": {"this_property": ["Drawing of randomly displaced supercells: 1 s on 4 vCPUs (Intel Xeon).", "r²SCAN single point, 104 runs (spin-polarised): from 31 s (42 atoms, 24 k-points) to 3.6 min (70 atoms, 50 k-points) on 16 vCPUs, summing to 2.1 h.", "phono3py and FourPhonon, phonon Boltzmann transport with three-phonon scattering and randomly sampled four-phonon processes, after a fit of force constants to given forces (7 atoms, 1,683 three-phonon q-points): 7.2 min on 16 vCPUs (Intel Xeon).", "Together these used 36 vCPU-hours."]}}